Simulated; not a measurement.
{"formula": "Y2SiTe", "space_group": "R-3m", "property": "electric field gradients and quadrupole couplings", "method": {"name": "r²SCAN+rVV10", "program": "dft", "known_error": "In our tests on 74 crystals, 83 quadrupole couplings of various elements lay typically 10% from the measured ones, and within 25% four times in five, though small ones can be far off."}, "notes": ["The gradients are for atoms at rest. Vzz is the tensor's principal value of largest size.", "Spin–orbit coupling is left out, which can move the gradients at and beside Te. In our tests it moved some heavy elements' by next to nothing, and Bi's in Bi₂Se₃ by over half."], "caution": "Some of these results are doubtful; see the notes after them.", "structure": {"cell": {"a": 4.216, "c": 21.255}, "sites": [["Y", "6c", 0, 0, 0.2604], ["Si", "3a", 0, 0, 0], ["Te", "3b", 0, 0, 0.5]], "relaxed_in": "r²SCAN+rVV10", "starting_structure": "a calculated one from the Alexandria database"}, "values": {"sites": {"Y": {"Vzz_1e21_V_per_m2": 0.56, "asymmetry": 0.0}, "Si": {"Vzz_1e21_V_per_m2": 0.07, "asymmetry": 0.0, "Vzz_axis": "along c"}, "Te": {"Vzz_1e21_V_per_m2": 0.39, "asymmetry": 0.0}}}, "ground_state": {"method": "r²SCAN+rVV10", "program": "dft", "energy_above_hull_meV_per_atom": 17, "magnetic_order": "none"}, "notes_on_the_results": {"notes": ["By Löwdin's projections, Si's p orbital along the axis of Vzz holds 1.17 electrons, and the two across it 1.13 each on average. These counts move charge from anions to cations, so they compare only between sites with like neighbours, and to about 0.03 electron. In our tests an imbalance of under 0.2 electron followed the gradient poorly.", "At Y and Te, a coarser mesh of k-points may change the gradient by up to a quarter, or by 0.04 × 10²¹ V/m² where it is small."]}, "run_times": {"this_property": ["r²SCAN+rVV10 single point with electric field gradients, 2 runs (4 atoms): 7 s (4,000 k-points) and 16 s (10,584 k-points) on 16 vCPUs (AMD EPYC).", "r²SCAN+rVV10 single point (4 atoms, 2,048 k-points): 18 s on 4 vCPUs (AMD EPYC).", "Together these used 7.3 vCPU-minutes."]}}